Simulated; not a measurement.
{"formula": "Y2Sc3S4", "space_group": "P-3m1", "property": "electric field gradients and quadrupole couplings", "method": {"name": "r²SCAN", "program": "dft", "known_error": "In our tests on 74 crystals, 83 quadrupole couplings of various elements lay typically 10% from the measured ones, and within 25% four times in five, though small ones can be far off."}, "notes": ["The gradients are for atoms at rest. Vzz is the tensor's principal value of largest size. A coupling is the size of eQVzz/h, for the isotope's tabulated quadrupole moment Q (Stone, IAEA, INDC(NDS)-0833, 2021). A site's number counts its element's sites in the structure's order."], "caution": "Some of these results are doubtful; see the notes after them.", "structure": {"cell": {"a": 3.736, "c": 15.184}, "sites": [["Y", "2d", "1/3", "2/3", 0.2099], ["Sc", "1a", 0, 0, 0], ["Sc", "2d", "1/3", "2/3", 0.5853], ["S", "2c", 0, 0, 0.3193], ["S", "2d", "1/3", "2/3", 0.9023]], "relaxed_in": "r²SCAN", "starting_structure": "a calculated one from the Alexandria database"}, "values": {"sites": {"Y": {"Vzz_1e21_V_per_m2": -0.85, "asymmetry": 0.0}, "Sc1": {"Vzz_1e21_V_per_m2": -0.21, "asymmetry": 0.0, "Vzz_axis": "along c", "isotope": "45Sc", "quadrupole_coupling_size_MHz": 1.11, "highest_NQR_line_MHz": 0.238}, "Sc2": {"Vzz_1e21_V_per_m2": -1.08, "asymmetry": 0.0, "Vzz_axis": "along c", "isotope": "45Sc", "quadrupole_coupling_size_MHz": 5.74, "highest_NQR_line_MHz": 1.23}, "S1": {"Vzz_1e21_V_per_m2": 0.44, "asymmetry": 0.0, "isotope": "33S", "quadrupole_coupling_size_MHz": 0.734, "highest_NQR_line_MHz": 0.367}, "S2": {"Vzz_1e21_V_per_m2": 0.42, "asymmetry": 0.0, "isotope": "33S", "quadrupole_coupling_size_MHz": 0.703, "highest_NQR_line_MHz": 0.352}}}, "ground_state": {"method": "r²SCAN", "program": "dft", "energy_above_hull_meV_per_atom": 33, "magnetic_order": "none"}, "notes_on_the_results": {"notes": ["At Y, S1 and S2, a coarser mesh of k-points may change the gradient by up to a quarter, or by 0.04 × 10²¹ V/m² where it is small."]}, "run_times": {"this_property": ["r²SCAN single point with electric field gradients, 2 runs (9 atoms): 8 s (1,445 k-points) and 14 s (2,904 k-points) on 16 vCPUs (AMD EPYC)."]}}